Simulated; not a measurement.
{"formula": "CaRhIr", "space_group": "Imma", "property": "plasma frequency and Fermi velocity", "method": {"name": "r²SCAN", "program": "The DFT code and BoltzTraP2 26.3.1", "known_error": "In our tests on 28 metals, its plasma frequencies missed the measured ones by 13% in the median and were mostly too high, most of all in the magnets Fe and FeSn, at 1.7 and 2.6 times the measured."}, "notes": ["BoltzTraP2 interpolated the bands from 795 irreducible k-points. The sums over the Fermi surface are at 300 K, without spin–orbit coupling. The plasma frequency is Drude's, unscreened. All electrons are taken to have one mean free path λ, which isn't calculated. Correlations that make electrons heavier are left out."], "values": {"plasma_frequency_eV": 4.21, "rms_fermi_velocity_1e5_m_per_s": 3.85, "resistivity_times_mean_free_path_1e-16_ohm_m2": 12.5, "lowest_plasma_frequency_eV": 3.85, "highest_plasma_frequency_eV": 4.74, "resistivity_times_mean_free_path_along_best_axis_1e-16_ohm_m2": 9.81, "resistivity_times_mean_free_path_along_worst_axis_1e-16_ohm_m2": 15.3}, "structure": {"cell": {"a": 5.206, "b": 5.362, "c": 7.6}, "sites": [["Ca", "4e", 0, 0.25, 0.6233], ["Rh", "4a", 0, 0, 0], ["Ir", "4c", 0.25, 0.25, 0.25]], "relaxed_in": "r²SCAN", "starting_structure": "a calculated one from the Alexandria database"}, "ground_state": {"method": "r²SCAN", "program": "dft", "energy_above_hull_meV_per_atom": 3, "magnetic_order": "none"}, "notes_on_the_results": {"notes": ["The plasma frequency is 4.74 eV along a, 3.98 along c and 3.85 along b, with a root mean square of 4.21. On their own k-mesh, these sums have 0.81 states per eV and atom at the Fermi level.", "The resistivity times λ is 9.81 × 10⁻¹⁶ Ω m² along a, 13.7 along b and 15.3 along c, with a harmonic mean of 12.5."]}, "run_times": {"this_property": ["r²SCAN single point with band energies (6 atoms, 432 k-points, bands at 125 k-points): 22 s on 4 vCPUs (AMD EPYC).", "r²SCAN single point with band energies, 4 runs (6 atoms, 432 k-points): from 11 s (bands at 320 k-points) to 14 s (bands at 795 k-points) on 16 vCPUs (AMD EPYC), summing to 49 s.", "BoltzTraP2, band interpolation and Boltzmann transport, 3 runs (6 atoms, 9 bands): from 12 s (125 irreducible k-points) to 17 s (795 irreducible k-points) on 4 vCPUs (AMD EPYC), summing to 42 s.", "Together these used 17 vCPU-minutes."]}}